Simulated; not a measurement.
{"formula": "CoSn2O5", "space_group": "Cmcm", "property": "phonon spectrum", "method": {"name": "harmonic phonons by finite displacements in r²SCAN+U", "program": "The DFT code for the forces and phonopy 4.13 for the interpolation, with our own scripts for the force constants and sums", "known_error": "In our tests of r²SCAN on magnetic insulators, mostly with a U, the highest optical frequency at Γ, without any longitudinal shift, was typically 1% from the measured one and at worst 35% (17 crystals), and the entropy, which lacks the spins' part, up to 22% too low (4)."}, "notes": ["The force constants are from frozen waves at 8 distinct wavevectors, on a superlattice that is at least 7 Å across.", "Its magnetic state has less symmetry than its space group, as has any distortion that comes with it, which can split modes, and where it makes two kinds of one named point, the softer is listed.", "The LO–TO splitting is from Born charges and ε∞ found by perturbation theory with PBEsol+U, on the crystal as relaxed in PBEsol+U, with a U of 3.32 eV on Co, so the longitudinal modes and the highest frequency are less sure than the rest.", "On a superlattice under 10 Å across the displacements may be off by 5% or more, since it has few of the long waves on which they rest.", "The sums over the modes are given whether or not the crystal survives to each temperature, and leave out anharmonicity, thermal expansion and the spins' part.", "An instability between the calculated wavevectors could be missed, as could a weak one to a uniform strain.", "The Debye temperature is that of a Debye spectrum with the same mean frequency, and can lie far from the usual one, which rests on the sound waves.", "The dispersion's lines are in the reciprocal axes of the conventional cell, and run from Γ up to the wave that doubles the primitive cell. A point with * is interpolated, which is least sure for the lowest branches, and can make a real mode imaginary. At ζ = 0 the longitudinal modes have their shift for that direction. On a superlattice under 10 Å across, a low mode with * can be off by half or more, as one was in our test of HfVGe. The moments make some equivalent directions unlike. Each line is only one of those, and its indices don't say which.", "Wavevectors q are in the reciprocal axes of the conventional cell. After ≡ comes the shortest equivalent one.", "The values leave out spin–orbit coupling.", "The remaining notes are on the crystal's structure and ground state.", "In our tests on oxides, the gap in r²SCAN with a U missed measured ones by 0.5 eV on average, and was about as often too wide as too narrow.", "r²SCAN+U can choose the wrong magnetic order, or give one to a crystal that really has none."], "values": {"has_imaginary_modes": false, "highest_frequency_cm-1": 754, "optical_frequencies_at_gamma_cm-1": [85, 88, 117, 118, 143, 147, 152, 160, 164, 166, 179, 203, 213, 228, 233, 242, 242, 253, 281, 291, 313, 329, 345, 347, 350, 363, 369, 375, 392, 431, 445, 506, 554, 579, 591, 599, 605, 622, 628, 642, 680, 715, 717, 726, 743], "frequencies_at_zone_boundary_cm-1": {"q = (0, 0, 1/2)": [52, 52, 53, 53, 104, 104, 130, 130, 137, 137, 173, 173, 177, 177, 197, 197, 222, 222, 256, 256, 274, 274, 318, 318, 347, 347, 350, 350, 360, 360, 384, 384, 439, 439, 563, 563, 592, 592, 602, 602, 633, 633, 682, 682, 716, 716, 735, 735], "q = (1, 0, 0) ≡ (0, 1, 0)": [53, 82, 100, 111, 120, 128, 134, 138, 139, 141, 146, 156, 164, 185, 189, 213, 216, 228, 235, 250, 254, 263, 291, 297, 313, 319, 345, 351, 367, 383, 416, 462, 479, 503, 523, 543, 573, 575, 592, 597, 599, 605, 680, 715, 716, 719, 739, 754], "q = (1, 0, 1/2) ≡ (0, 1, 1/2)": [73, 73, 112, 112, 128, 128, 128, 128, 146, 146, 153, 153, 161, 161, 203, 203, 223, 223, 235, 235, 273, 273, 289, 289, 327, 327, 348, 348, 362, 362, 449, 449, 480, 480, 546, 546, 568, 568, 594, 594, 602, 602, 697, 697, 715, 715, 748, 748], "q = (1/2, 1/2, 0)": [78, 101, 113, 116, 126, 134, 136, 161, 170, 173, 174, 190, 197, 199, 223, 234, 237, 246, 253, 267, 279, 286, 300, 301, 312, 319, 367, 375, 379, 397, 397, 406, 450, 459, 474, 483, 520, 561, 566, 567, 620, 653, 705, 712, 717, 717, 728, 743], "q = (1/2, 1/2, 1/2)": [92, 92, 117, 117, 123, 123, 149, 149, 179, 179, 187, 187, 205, 205, 220, 220, 229, 229, 261, 261, 284, 284, 301, 301, 316, 316, 372, 372, 388, 388, 402, 402, 450, 450, 498, 498, 521, 521, 575, 575, 633, 633, 706, 706, 723, 723, 735, 735]}, "dispersion_cm-1": {"(ζ, 0, 0)": {"ζ = 0": [0, 0, 0, 85, 88, 117, 118, 143, 147, 153, 160, 164, 166, 179, 203, 213, 233, 242, 242, 249, 253, 281, 291, 313, 329, 347, 350, 363, 369, 375, 392, 411, 431, 445, 506, 554, 579, 591, 599, 622, 628, 642, 679, 707, 715, 717, 726, 743], "ζ = 1/2*": [87, 102, 118, 122, 130, 138, 138, 150, 157, 158, 169, 191, 199, 201, 223, 235, 238, 247, 265, 272, 273, 292, 303, 304, 310, 311, 369, 373, 379, 391, 391, 417, 450, 459, 476, 483, 519, 562, 566, 567, 620, 653, 705, 713, 716, 716, 729, 743], "ζ = 1": [53, 82, 100, 111, 120, 128, 134, 138, 139, 141, 146, 156, 164, 185, 189, 213, 216, 228, 235, 250, 254, 263, 291, 297, 313, 319, 345, 351, 367, 383, 416, 462, 479, 503, 523, 543, 573, 575, 592, 597, 599, 605, 680, 715, 716, 719, 739, 754]}, "(0, ζ, 0)": {"ζ = 0": [0, 0, 0, 85, 88, 117, 118, 143, 147, 152, 160, 164, 167, 179, 203, 213, 228, 233, 242, 242, 253, 281, 291, 313, 329, 345, 350, 350, 363, 369, 375, 431, 445, 499, 506, 554, 579, 591, 599, 605, 627, 628, 642, 715, 717, 726, 732, 743], "ζ = 1/2*": [35, 52, 92, 108, 111, 119, 120, 134, 136, 139, 154, 155, 172, 174, 202, 215, 216, 228, 245, 250, 257, 272, 295, 298, 316, 331, 344, 351, 369, 378, 393, 448, 464, 505, 513, 546, 576, 591, 599, 601, 605, 609, 666, 715, 717, 722, 735, 750], "ζ = 1": [53, 82, 100, 111, 120, 128, 134, 138, 139, 141, 146, 156, 164, 185, 189, 213, 216, 228, 235, 250, 254, 263, 291, 297, 313, 319, 345, 351, 367, 383, 416, 462, 479, 503, 523, 543, 573, 575, 592, 597, 599, 605, 680, 715, 716, 719, 739, 754]}, "(0, 0, ζ)": {"ζ = 0": [0, 0, 0, 85, 89, 117, 118, 143, 147, 152, 160, 164, 166, 179, 203, 213, 228, 233, 242, 253, 263, 281, 313, 329, 330, 345, 347, 350, 365, 369, 375, 392, 431, 445, 554, 565, 579, 599, 605, 622, 623, 628, 670, 679, 715, 717, 726, 743], "ζ = 1/4*": [27, 27, 54, 74, 78, 121, 125, 139, 140, 147, 163, 168, 172, 177, 195, 216, 221, 226, 245, 262, 264, 279, 314, 322, 341, 345, 349, 349, 359, 370, 376, 390, 434, 443, 557, 567, 581, 600, 604, 608, 626, 635, 675, 682, 715, 717, 729, 741], "ζ = 1/2": [52, 52, 53, 53, 104, 104, 130, 130, 137, 137, 173, 173, 177, 177, 197, 197, 222, 222, 256, 256, 274, 274, 318, 318, 347, 347, 350, 350, 360, 360, 384, 384, 439, 439, 563, 563, 592, 592, 602, 602, 633, 633, 682, 682, 716, 716, 735, 735]}}, "density_of_states": {"bin_width_cm-1": 40, "percent_of_modes": [0, 2, 7, 10, 9, 8, 7, 9, 2, 7, 4, 4, 3, 4, 6, 3, 1, 6, 6]}, "mean_frequency_cm-1": 358, "mean_frequency_by_element_cm-1": {"Co": 208, "Sn": 212, "O": 447}, "debye_temperature_of_the_mean_frequency_K": 688, "widest_gap_cm-1": 0, "zero_point_energy_meV_per_atom": 66.7, "vibrational_free_energy_meV_per_atom": {"50 K": 67, "100 K": 65, "200 K": 56, "298 K": 40, "600 K": -47, "1000 K": -216}, "vibrational_entropy_J_per_K_mol_atoms": {"50 K": 1.1, "100 K": 4.6, "200 K": 12.6, "298 K": 19.5, "600 K": 34.4, "1000 K": 46.5}, "isochoric_heat_capacity_J_per_K_mol_atoms": {"50 K": 2.7, "100 K": 7.9, "200 K": 15.2, "298 K": 19.0, "600 K": 23.1, "1000 K": 24.2}, "isochoric_specific_heat_at_298_K_J_per_g_K": 0.405, "mean_on_site_force_constant_N_per_m": {"Co": 178, "Sn": 420, "O": 225}, "rms_displacement_along_one_axis_at_298_K_Å": {"Co": 0.073, "Sn": 0.06, "O": 0.087}, "rms_displacement_along_one_axis_at_0_K_Å": {"Co": 0.041, "Sn": 0.03, "O": 0.057}, "rms_displacement_by_axis_at_298_K_Å": {"Co": {"a": 0.086, "b": 0.069, "c": 0.062}, "Sn": {"a": 0.06, "b": 0.061, "c": 0.06}, "O": {"a": 0.105, "b": 0.076, "c": 0.078}}}, "structure": {"cell": {"a": 3.937, "b": 10.351, "c": 10.255}, "sites": [["Co", "4c", 0, 0.1862, 0.25], ["Sn", "8f", 0, 0.1363, 0.5668], ["O", "4c", 0, 0.777, 0.25], ["O", "8f", 0, 0.0515, 0.1137], ["O", "8f", 0, 0.3059, 0.0628]], "relaxed_in": "r²SCAN+U (U = 2.3 eV on Co)", "starting_structure": "a calculated one from the Open Quantum Materials Database"}, "ground_state": {"method": "r²SCAN+U", "program": "dft", "energy_above_hull_meV_per_atom": 49, "magnetic_order": "antiferromagnetic"}, "notes_on_the_results": {"notes": ["The optical frequencies at Γ are without the shift of the longitudinal modes, which takes none above the highest.", "The zone's boundary is listed only where a wave doubles the cell. The softest mode there has 65% of its kinetic energy on Sn, 21% on O and 13% on Co, and moves the atoms mostly along a.", "The spectrum has no gap wider than 6 cm⁻¹.", "The forces are those of its calculated antiferromagnetic order at 0 K."]}, "run_times": {"this_property": ["r²SCAN+U single point, 114 runs (spin-polarised): from 24 s (32 atoms, 64 k-points) to 1.8 min (64 atoms, 32 k-points) on 16 vCPUs (AMD EPYC), summing to 2.0 h.", "PBEsol+U single point, 2 runs (32 atoms, 24 k-points, spin-polarised): 23 to 27 s each on 4 vCPUs (AMD EPYC).", "PBEsol+U single point, 2 runs (32 atoms, spin-polarised): 22 s (96 k-points) and 26 s (108 k-points) on 16 vCPUs (AMD EPYC).", "PBEsol+U search for the lowest filling of the orbitals (32 atoms, 6 k-points, spin-polarised, light settings): 59 s on 4 vCPUs (AMD EPYC).", "PBEsol+U relaxation, 2 runs (32 atoms, spin-polarised): 16 s (24 k-points, 6 steps) and 26 s (48 k-points, 2 steps) on 16 vCPUs (AMD EPYC).", "PBEsol+U single point with band energies, 3 runs (32 atoms, 108 k-points, spin-polarised): from 20 s (bands at 15 k-points) to 85 s (bands at 123 k-points) on 16 vCPUs (AMD EPYC), summing to 2.6 min.", "PBEsol+U DFPT permittivity and Born charges with their ground state (32 atoms, 63 k-points, further k-points of its own for the field's response, spin-polarised): 2.0 min on 16 vCPUs (AMD EPYC).", "phonopy, phonon spectrum and thermal properties from given force constants (16 atoms): 5 s on 4 vCPUs (AMD EPYC).", "phonopy, phonon density of states from given force constants (16 atoms): 3 s on 4 vCPUs (AMD EPYC).", "phonopy, phonon dispersion from given force constants (16 atoms): 2 s on 4 vCPUs (AMD EPYC).", "Together these used 34 vCPU-hours."]}}